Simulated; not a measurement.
{"formula": "RbI", "space_group": "Fm-3m", "property": "Seebeck coefficient against doping and temperature", "of": {"carriers": "electrons"}, "method": {"name": "Boltzmann equation at a constant relaxation time, on r²SCAN's bands with spin–orbit coupling and without rVV10", "program": "The DFT code and BoltzTraP2 26.3.1", "known_error": "In our only tests with gaps over 1 eV in r²SCAN, on three oxides and TiCoSb, whose gaps reach 2.2 eV, it fell short of all 14 measured coefficients, typically by a third."}, "notes": ["BoltzTraP2 interpolated the bands from 40 k-points that symmetry leaves distinct, and misses further points near the edges by about 1 meV.", "Each mass is that of one parabolic band with as many electrons and the same conductivity or Seebeck coefficient.", "While one sign of carrier conducts, the coefficient depends on how the relaxation time changes with energy, and not on its length. The second set of values has scattering in proportion to the density of states, which in doped crystals missed measurements by more, nearly always falling short, and sometimes had the wrong sign.", "Doping only moves the Fermi level in the static crystal's bands, which is crude at 10²¹ per cm³. Phonon drag and polarons are left out, and whether the crystal can be so doped or so heated isn't calculated.", "The remaining notes are on the crystal's structure and ground state.", "The gap of a halide in r²SCAN+rVV10 is typically 25 to 35% too narrow, by our tests.", "With spin–orbit coupling a gap in r²SCAN+rVV10 is usually too narrow, so it needn't be nearer the real one than the gap without."], "caution": "Some of these results are doubtful; see the notes after them.", "values": {"net_doping_per_cm3": [1e+18, 1e+19, 1e+20, 1e+21], "seebeck_coefficient_microvolt_per_K": {"300 K": [-355, -170, -49, null], "600 K": [-445, -252, -93, null], "900 K": [-500, -305, -132, null]}, "seebeck_coefficient_with_scattering_by_density_of_states_microvolt_per_K": {"300 K": [-306, -130, -28, null], "600 K": [-395, -205, -57, null], "900 K": [-447, -252, -85, null]}, "conductivity_over_relaxation_time_1e18_per_ohm_m_s": {"300 K": [0.081, 0.8, 7.3, null], "600 K": [0.078, 0.77, 7.2, null], "900 K": [0.075, 0.74, 7.0, null]}, "fermi_level_above_the_conduction_band_bottom_eV": {"300 K": [-0.04, 0.04, 0.22, null], "600 K": [-0.14, -0.01, 0.21, null], "900 K": [-0.26, -0.07, 0.19, null]}, "conductivity_mass_in_electron_masses": {"300 K": [0.35, 0.35, 0.38, null], "600 K": [0.36, 0.36, 0.39, null], "900 K": [0.38, 0.38, 0.4, null]}, "seebeck_mass_in_electron_masses": {"300 K": [0.34, 0.34, 0.35, null], "600 K": [0.34, 0.35, 0.35, null], "900 K": [0.35, 0.35, 0.37, null]}, "highest_power_factor_over_relaxation_time_1e10_W_per_m_K2_s": {"300 K": 2.4, "600 K": 6.6, "900 K": 14}, "doping_at_that_power_factor_per_cm3": {"300 K": 2e+19, "600 K": 5e+19, "900 K": 4e+20}, "seebeck_coefficient_at_that_power_factor_microvolt_per_K": {"300 K": -130, "600 K": -135, "900 K": -75}, "with_a_coefficient_of_at_least_100_microvolt_per_K": {"highest_power_factor_over_relaxation_time_1e10_W_per_m_K2_s": {"900 K": 12}, "doping_at_that_power_factor_per_cm3": {"900 K": 1e+20}, "seebeck_coefficient_at_that_power_factor_microvolt_per_K": {"900 K": -127}}, "gap_of_these_bands_eV": 4.23}, "structure": {"cell": {"a": 7.302}, "sites": [["Rb", "4a", 0, 0, 0], ["I", "4b", 0.5, 0.5, 0.5]], "relaxed_in": "r²SCAN+rVV10", "starting_structure": "a measured one from the Crystallography Open Database"}, "ground_state": {"method": "r²SCAN+rVV10", "program": "dft", "energy_above_hull_meV_per_atom": 0, "magnetic_order": "none"}, "notes_on_the_results": {"notes": ["The bands have a gap of 4.23 eV, against a gap of 4.54 eV without spin–orbit coupling. Without spin–orbit coupling the ground state has a narrower gap, of 4.43 eV, but these bands' own was kept.", "Within 0.3 eV of their bottom, the conduction bands have minima at Γ (one valley).", "A null Seebeck coefficient at one doping is where the Fermi level would lie over 0.5 eV beyond the gap, which wasn't calculated.", "The highest power factor is sought among the dopings of 10¹⁷ to 10²¹ per cm³ that give the coefficient the carriers' own sign, and leave the Fermi level within 0.5 eV of the gap. At 900 K it is still rising at one of those limits. At 900 K its coefficient is under 100 μV/K in size, so the carriers' own conduction of heat would leave a poor thermoelectric."]}, "run_times": {"this_property": ["r²SCAN single point, 2 runs (2 atoms): 3 s (5×5×5 k-mesh) and 4 s (7×7×7 k-mesh) on 4 vCPUs (Intel Xeon 6975P-C).", "r²SCAN single point with band energies, 2 runs (2 atoms, 5×5×5 k-mesh): 4 s (bands at 29 k-points) and 4 s (bands at 2 k-points) on 4 vCPUs (Intel Xeon).", "r²SCAN+SOC single point with band energies, 3 runs (2 atoms, 5×5×5 k-mesh): from 6 s (bands at 20 k-points) to 17 s (bands at 38 k-points) on 4 vCPUs, summing to 29 s.", "BoltzTraP2, band interpolation and Boltzmann transport (2 atoms, 4 bands, 40 irreducible k-points): 5 s on 4 vCPUs (AMD EPYC).", "BoltzTraP2, band interpolation and search for valleys (2 atoms, 4 bands, 40 irreducible k-points): 2 s on 4 vCPUs (AMD EPYC).", "Together these used 3.4 vCPU-minutes."]}}